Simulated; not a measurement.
{"formula": "Tc", "space_group": "P6_3/mmc", "property": "the elastic constants, and the bulk, shear and Young's moduli", "method": {"name": "small strains, starting from the crystal as relaxed in RPBE", "program": "our DFT code", "run_in": "RPBE", "as_run": ["Our DFT code strained the relaxed crystal, in RPBE."], "in_general": "The cell is strained slightly along each independent direction, its atoms are relaxed, and the elastic constants are read from the stresses, in the ground state's own method and magnetic order. The moduli are Hill's means for a dense polycrystal at 0 K. They say how a perfect crystal gives at first, and nothing of when it yields or breaks. Our DFT code, VASP or ABINIT gives the forces and stresses, and our own scripts fit the constants to them. Outside our DFT code they also relax the atoms, and they correct VASP's stress for its cutoff."}, "notes": ["Our DFT code strained the relaxed crystal, in RPBE."], "values": {"bulk_modulus_in_GPa": 286, "shear_modulus_in_GPa": 128, "Young's_modulus_in_GPa": 334}, "structure": {"cell": {"a": 2.764, "c": 4.422}, "sites": [["Tc", "2c", "1/3", "2/3", 0.25]], "relaxed_in": "RPBE", "starting_structure": "a measured one from the Crystallography Open Database"}, "notes_on_the_results": {"notes": ["Elastic constants in GPa (atoms relaxed under strains of about 2%, x along a and y in the plane of a and b): C₁₁ = 464, C₁₂ = 219, C₁₃ = 170, C₃₃ = 525, C₄₄ = 114.", "A polycrystal, by Hill's mean: bulk modulus 286 GPa, shear modulus 128 GPa, Young's modulus 334 GPa, Poisson's ratio 0.31."]}, "run_times": {"this_calculation": ["Our DFT code, RPBE relaxation in a fixed cell for the elastic constants, 2 runs (2 atoms, 15,979 k-points, 1 step): 5 to 10 s each on 4 vCPUs.", "Our DFT code, RPBE relaxation in a fixed cell for the elastic constants, 2 runs (2 atoms, 15,979 k-points): 54 s (10 steps) and 84 s (8 steps) on 16 vCPUs.", "Together these used 38 vCPU-minutes."]}}